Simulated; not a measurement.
{"formula": "SrMgCuZn2", "space_group": "Imm2", "property": "optical response and colour of a metal", "method": {"name": "r²SCAN", "program": "dft", "known_error": "In our tests on 21 metals, its reflectance near 633 nm missed the measured one by 4 percentage points in the median, but by 19 to 28 in copper, TiN and AuAl₂, and in an earlier test by 38 in VN."}, "notes": ["The spectrum is that of independent particles, without local fields or spin–orbit coupling. The free electrons' damping isn't calculated, but taken as 0.1 eV. The transitions between bands are smeared by 0.1 eV, and their lifetimes, which would smooth peaks and dips, are left out.", "A reflectance is a flat surface's at normal incidence, and the colour is that of its mirror reflection in daylight. They and ε are means over polarisations. The film is free-standing and has that mean ε, and the sunlight is AM1.5G. The sphere is far smaller than the wavelength, and a value for a range is a mean over photon energy.", "r²SCAN puts the filled d bands of Cu too high, so any transitions from them begin too low, in a true metal by some tenths of an eV.", "The lowest plasmon is taken as the first energy at which ε₁ rises through zero with an ε₂ under 2, or under 5 if that zero is sharp. The strongest peak of energy loss can lie far higher. Over 8 eV ε₁ often grazes zero, so the plasmon can be many eV wide, and another zero could have counted. Its energy hasn't been tested against measurement."], "structure": {"cell": {"a": 4.208, "b": 4.282, "c": 11.62}, "sites": [["Sr", "2a", 0, 0, 0], ["Mg", "2b", 0, 0.5, 0.2441], ["Cu", "2a", 0, 0, 0.6076], ["Zn", "2a", 0, 0, 0.3906], ["Zn", "2b", 0, 0.5, 0.7398]], "relaxed_in": "r²SCAN", "starting_structure": "a calculated one from the Alexandria database"}, "values": {"unscreened_plasma_energy_of_free_electrons_eV": 6.06, "least_unscreened_plasma_energy_over_polarisations_eV": 5.74, "polarisation_of_plasmon_and_onset": "none, as they are those of the mean ε", "lowest_plasmon_eV": 10.96, "interband_onset_eV": null, "reflectance_percent": {"450 nm": 61, "550 nm": 73, "633 nm": 83, "650 nm": 84}, "permittivity_at_633_nm": {"ε1": -15, "ε2": 6.5}, "interband_ε2": {"0.5 eV": 85, "0.75 eV": 42, "1 eV": 27, "1.25 eV": 21, "1.5 eV": 23, "2 eV": 6.0, "3 eV": 5.6, "5 eV": 2.8}, "plasmonic_quality_−ε1/ε2_at_633_nm": 2.3, "colour_CIELAB": {"L*": 89, "a*": 2, "b*": 10, "C*": 11}, "sunlight_absorbed_by_an_opaque_piece_percent": 23, "daylight_through_a_10_nm_film_percent": 43, "width_of_hyperbolic_range_eV": 0.0, "absorption_of_a_small_sphere_in_water_um2_per_um3": {"400 to 700 nm": 29, "700 to 1350 nm": 2.8}, "mean_interband_ε2_from_800_to_2500_nm": 35}, "ground_state": {"method": "r²SCAN", "program": "dft", "energy_above_hull_meV_per_atom": 69, "magnetic_order": "none"}, "notes_on_the_results": {"notes": ["The free electrons' plasma energy is 6.06 eV (6.2 along a, 6.3 along b and 5.7 along c). With the transitions between bands, the lowest plasmon lies at 10.96 eV, where the mean ε₁ rises through zero and ε₂, with the free electrons' part, is 0.60.", "Up to 8 eV, the mean ε₂ of the transitions between bands has a local peak of 1.9 at 7.0 eV. It is already over 1 at 0.3 eV, the lowest energy that is looked at, so no onset is given. A clear window, in which it stays under 1 just above the plasmon, is looked for only where the plasmon lies under 5 eV.", "At 633 nm, depending on the polarisation, it reflects 80% along a, 80% along b and 88% along c, a contrast of 8 points.", "The absorption of a small sphere of it in water has no strong, clear peak between 0.5 and 5 eV, but rises to 170 μm² per μm³ by 5 eV. The sphere's plasmon needs ε₁ near −3.5 and a small ε₂."]}, "run_times": {"this_property": ["r²SCAN single point with independent-particle optics (5 atoms, 576 k-points, 70 bands, k·p interpolation between the k-points): 59 s on 4 vCPUs (AMD EPYC)."]}}